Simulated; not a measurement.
{"film": "amorphous InGaZnO₄ of low density (5.53 g/cm³)", "defect": "an oxygen vacancy", "method": "Plane-wave PAW DFT in VASP 6.6.1, with the potentials In_d, Ga_d_GW, Zn, O and H, at 450 eV, in a periodic amorphous cell of about 72 metal atoms, made self-consistent at the one k-point (¼, ¼, ¼). Each run begins with a rough one in PBEsol, which in a charged cell gives a BRMIX warning, as it starts from neutral atoms. Every run is a single point at a structure that r²SCAN relaxed in our DFT code, in a cell that a learned potential had quenched. A defect's structure is a minimum from a search about one site. It needn't be the lowest there, nor its charge the stable one. The cell has one defect for about 100 O, and a uniform background cancels any charge. Its O are matched to the perfect film's by the least movement, which also names any vacant site, and a distance from the defect is from the nearest of that site and its H. r²SCAN and LAK are meta-GGAs, and HSE06 is a screened hybrid. A shift is a core electron's binding energy, as XPS sees it, less its element's mean in the perfect cell. An initial-state shift has no hole, and is that of the depth of r²SCAN's 1s level, for the metals too. A shift with the hole comes from the cost in total energy of taking an electron from one atom's O 1s, In 3d, Ga 2p or Zn 2p shell and out of the cell, while the valence electrons relax, without spin, and the atoms and the other core electrons are held. That cost less the 1s level's depth is set against its mean over eight O, or two atoms of that metal, drawn at random from the perfect cell, and the difference is added to the initial-state shift. A defect's cell is aligned with the perfect one on the levels of the half of the atoms that lie furthest from the defect. The atoms described are any hydroxyl's O, the nearest metal to any H on metal and, where electrons are trapped, the nearby metal or pair of metals whose spheres gain most s electrons in r²SCAN. Beside an H, those must also match the metals that hold the electrons in our DFT code. If that leaves no O or no metal, the most changed one is added, which is that within 4 Å whose 1s level the defect moves most, up or down. In, Ga and Zn count as bonded to O within 2.65, 2.35 and 2.5 Å, and to H within 2.45, 2.2 and 2.25, and H to O within 1.3.", "film's_making": "The film is modelled by 8 cubic, periodic and stoichiometric cells of 168 atoms, with no surface and no hydrogen of their own. A learned potential cooled each from a melt, at 10 K/ps from 1,900 to 700 K, in a swollen box that it then released, which left it less dense, with wider voids. r²SCAN relaxed the cells to zero pressure, though a cube keeps a shear stress of about 1 GPa, and aged them: it put a vacancy (neutral, and +2) or a proton at each O, or a hydride beside each metal atom, relaxed, undid that and relaxed again, and kept any form that was over 0.04 eV lower with no O–O or metal–metal bond. A wider search can still find lower ones. A sputtered or ALD film isn't made so, and its structure may differ.", "known_errors": "An initial-state shift can have the wrong sign beside a defect: in our first 450 or so defects, r²SCAN's hole added 0.4 to 1.0 eV at a hydroxyl, and took 0.3 to 1.0 eV from a metal with trapped electrons, 0.2 ± 0.1 from a hydride's metal and 0.1 ± 0.2 from an O beside a vacancy. Beside a charged defect that was alone, with no free carriers, the shifts would be roughly 0.2 eV higher for each positive charge and lower for each negative one, which can be 100% of them, and that isn't added. The few drawn atoms leave the zero of the shifts with a hole unsure by about 0.04 eV, or 8% of a shift of 0.5 eV. In five defects' cells, a cutoff of 600 eV or four k-points moved r²SCAN's shifts by at most 0.01 eV, or 2% of their mean size. Between gases, such shifts were within about 5% of those of PySCF with all electrons, though each metal had only two or three gases. No larger cell was tried, and no second code has repeated a film.", "lab_check": "Against hydroxyls' measured O 1s shifts in eight crystalline hydroxides and oxyhydroxides, r²SCAN's were 14% (0.16 eV) off on average, mostly too small, which passes our bar of 25%. LAK's and HSE06's were 12% off. In amorphous InGaZnO₄, ZnGa₂O₄ and ZnAl₂O₄, seven separations of O 1s from a metal's line, less the same in that metal's own oxide, were 92% (0.23 eV) off in r²SCAN, which misses that bar, though the sources themselves scatter by 0.1 to 0.3 eV. The shifts of metal–metal bonds in GaSe and InSe had the right sign and were 33% too small, but are too few for a test. No shift at a vacancy or a hydride was checked.", "series": "XPS shifts: oxygen vacancies in amorphous InGaZnO₄ of low density (5.53 g/cm³)", "cell": {"name": "cell 4, site 130", "atoms_with_no_defect": "In24 Ga24 Zn24 O96", "side_Å": 13.16, "film's_density_g/cm³": 5.53}, "charge": "+2", "metals_about_the_vacant_site_in_the_perfect_film": "In2GaZn", "atoms_within_4_Å_of_the_defect_or_described_below,_by_their_numbers_in_this_cell,_xyz_in_Å": "the vacant site: 0.00 0.00 0.00; Zn 70: 0.48 -1.83 -1.19; O 79: -2.39 -0.41 0.18; O 117: 1.91 -0.55 -1.42; In 19: 2.11 1.33 -0.36; O 142: -1.08 2.03 1.11; In 4: -1.61 0.07 2.03; O 73: -0.45 -1.75 2.18; O 152: 1.79 1.54 1.71; Ga 30: -0.94 2.75 -0.57; O 122: 0.77 2.63 -1.26; O 136: 1.50 -2.79 0.18; O 150: -1.82 1.79 -1.90; Ga 39: 1.22 -2.29 2.04; O 133: -0.73 -2.47 -2.42; Zn 55: 0.32 2.39 2.60; O 106: -0.46 0.85 3.61; O 82: 3.72 0.14 0.52; In 15: -3.49 0.81 -1.16; In 14: 3.45 -1.87 -0.49; Ga 38: 3.18 0.49 2.30", "about_this_form": ["The film doesn't go back once this defect is undone, so its changes include a lasting rearrangement."], "atoms": [{"line": "O 1s of atom 79", "is": "the most changed O within 4 Å", "neighbours_(and_how_many_O_each_metal_has)": "In at 2.07 Å (6 O), In at 2.10 Å (5 O), In at 2.12 Å (5 O)", "from_the_defect_Å": 2.43, "in_the_perfect_film": "In at 2.06 Å (6 O), In at 2.14 Å (5 O), In at 2.16 Å (6 O), In at 2.42 Å (6 O)", "moved_from_there_Å": 1.07, "initial-state_shift_in_r²SCAN_eV": -0.66, "of_which_the_change_from_the_perfect_film_eV": -0.59, "shift_with_the_hole_eV": {"r²SCAN": -0.92, "LAK": -0.92, "HSE06": -0.94}}, {"line": "Zn 2p of atom 70", "is": "the most changed metal within 4 Å", "neighbours": "O at 1.84, 1.93 and 1.95 Å; nearest metal In at 3.05 Å", "from_the_defect_Å": 2.24, "in_the_perfect_film": "O at 1.89, 1.94, 2.02 and 2.06 Å; nearest metal In at 3.06 Å", "moved_from_there_Å": 0.33, "initial-state_shift_in_r²SCAN_eV": 1.04, "of_which_the_change_from_the_perfect_film_eV": 1.01, "shift_with_the_hole_eV": {"r²SCAN": 0.98, "LAK": 0.98, "HSE06": 1.06}}], "other_atoms_within_4_Å": {"columns": "the atom (and its neighbours), its distance from the defect in Å, its initial-state shift in r²SCAN, and the change in that from the perfect film, in eV", "rows": ["O 117 (In2Zn2) 2.44 0.56 0.54", "In 19 (5 O, was 6 O) 2.52 0.28 0.11", "O 142 (InGaZn2) 2.55 0.20 0.13", "In 4 (6 O) 2.59 -0.29 -0.47", "O 73 (InGaZn) 2.83 -0.20 -0.06", "O 152 (InGaZn) 2.92 0.01 0.26", "Ga 30 (4 O) 2.96 0.47 0.20", "O 122 (InGa2) 3.02 0.54 0.06", "O 136 (InGaZn2) 3.17 0.83 0.29", "O 150 (InGa2) 3.18 0.57 -0.27", "Ga 39 (4 O) 3.30 0.32 -0.01", "O 133 (InGaZn) 3.53 0.45 0.20", "Zn 55 (4 O) 3.55 0.04 0.06", "O 106 (InGaZn) 3.74 -0.18 0.00", "O 82 (In2Ga2) 3.76 0.01 -0.06", "In 15 (5 O) 3.77 -0.12 -0.18", "In 14 (6 O) 3.95 0.45 0.31", "Ga 38 (4 O) 3.96 0.24 0.03"]}, "initial-state_shifts_in_r²SCAN_of_the_cell's_95_O": {"mean_change_from_the_perfect_film_of_the_11_within_4_Å_eV": 0.05, "greatest_eV": {"here": 0.87, "at_the_same_sites_in_the_perfect_film": 0.95}, "number_over_+0.8_eV": {"here": 3, "at_the_same_sites_in_the_perfect_film": 4}}, "rough_addition_to_the_shifts_beside_the_defect_if_it_were_alone,_with_no_background_or_free_carriers,_as_a_point_charge_in_the_film's_calculated_static_permittivity_eV": 0.46, "mean_seconds_for_one_hole_on_16_vCPUs,_with_the_last_two_starting_from_r²SCAN's_orbitals": {"the start in PBEsol": 300, "r²SCAN": 480, "LAK": 520, "HSE06": 3100}, "run_times": ["r²SCAN ground state, with core levels and field gradients, in VASP, 2 runs (167 to 168 atoms): 605 to 613 s each on 16 vCPUs (AMD EPYC).", "single points with a core hole in r²SCAN, then LAK, then HSE06, in VASP, 2 runs (167 atoms): 3,654 to 5,150 s each on 16 vCPUs (AMD EPYC).", "LAK ground state, with core levels and field gradients, in VASP (167 atoms): 881 s on 16 vCPUs (Intel Xeon).", "HSE06 ground state, with core levels and field gradients, in VASP (167 atoms): 3,304 s on 16 vCPUs (Intel Xeon)."]}